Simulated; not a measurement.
{"formula": "YScCr2B8", "space_group": "P2/m", "property": "relaxed structure and formation energy", "method": {"name": "r²SCAN", "program": "dft", "known_error": "On magnetic metals in our tests, it missed measured formation enthalpies by 0.08 eV per atom and volumes by 2% on average. Its competing phases and elements may have used any of our builds. Put on one zero, their energies agreed within 0.13 meV per atom in nine of ten, but about one magnetic run in fifty ended in another state."}, "notes": ["A learned potential took the relaxation's first steps, and DFT finished it. No distortion of lower symmetry was looked for, except any that an order of spins or orbitals brings, so the crystal may be unstable against one.", "The hull is built from a list of measured and predicted phases of these elements, in the same method. Most of those were relaxed by a learned potential and then loosely by DFT, which in a few left the potential's cell as it was.", "In our tests the cohesive energies of 22 transition metals missed by 0.4 eV per atom on average, and a compound carries its elements' errors in proportion.", "A label such as Cr1 counts that element's sites, in the structure's order.", "Our list of phases has no other structure of this formula, so none was compared.", "r²SCAN puts the magnetic metals Cr, Fe and Co too low in energy beside many of their compounds, so one that has been made can seem unstable, most of all where that element is among its competing phases. In our tests, the formation energies of CoSb, Co₂P, Zr₂Co, HfCo₂, FeGe, FeSi and Cr₃Si lay about 0.1 to 0.2 eV per atom above measured ones, but those of Pt's alloys with Cr or Fe (CrPt₃, FePt, FePt₃ and Fe₃Pt) lay about as far below.", "r²SCAN can give a metal moments that are too large, or that the real one lacks, and can choose the wrong order."], "caution": "Some of these results are doubtful; see the notes after them.", "values": {"formation_energy_eV_per_atom": -0.709, "energy_above_hull_meV_per_atom": 10, "cohesive_energy_eV_per_atom": 6.1, "band_gap_eV": 0.0, "states_at_fermi_level_per_eV_per_atom": 0.04, "unenhanced_sommerfeld_coefficient_mJ_per_K2_per_mol_of_atoms": 0.1, "density_g_per_cm3": 4.77, "volume_Å3_per_atom": 9.42, "magnetic_order": "antiferromagnetic", "kind_of_order_is_decided_in_this_method": true, "net_moment_μB_per_formula_unit": 0.0, "dimensions_of_bonding": 3, "is_polar": false, "nearest_neighbours_Å": {"B–B": 1.7, "Cr–B": 2.24, "Sc–B": 2.55, "Y–B": 2.59}, "neighbours": {"Y": "14 B at 2.59 to 2.72 Å, 4 Cr at 3.02 to 3.06 Å, 2 Y at 3.39 Å and 2 Sc at 3.69 and 3.71 Å", "Sc": "14 B at 2.55 to 2.70 Å, 4 Cr (1 at 2.99, 2 at 3.02 and 1 at 3.05 Å), 2 Sc at 3.39 Å and 2 Y at 3.69 and 3.71 Å [1 more Sc at 3.71 Å]", "Cr1": "10 B at 2.24 to 2.28 Å, 1 Cr at 2.40 Å, 3 Sc (1 at 2.99, 1 at 3.02 and 1 at 3.05 Å) and 1 Y at 3.02 Å", "Cr2": "10 B at 2.24 to 2.28 Å, 1 Cr at 2.42 Å, 1 Sc at 3.02 Å and 3 Y (1 at 3.03, 1 at 3.05 and 1 at 3.06 Å)", "B1, B4 and B8": "3 B at 1.71 to 1.85 Å, 2 Cr at 2.25 to 2.28 Å, 2 Y at 2.62 to 2.72 Å and 2 Sc at 2.59 to 2.70 Å", "B2": "3 B (1 at 1.71, 1 at 1.72 and 1 at 1.74 Å), 4 Cr (2 at 2.24 and 2 at 2.26 Å) and 2 Sc at 2.55 Å", "B3": "3 B (1 at 1.72, 1 at 1.78 and 1 at 1.82 Å), 2 Cr at 2.27 Å and 4 Y (2 at 2.66 and 2 at 2.70 Å)", "B5": "3 B (1 at 1.78, 1 at 1.79 and 1 at 1.85 Å), 2 Cr at 2.26 Å, 2 Sc at 2.63 Å and 2 Y at 2.70 Å", "B6": "3 B (2 at 1.72 and 1 at 1.78 Å), 2 Cr at 2.27 Å and 4 Sc (2 at 2.65 and 2 at 2.66 Å)", "B7": "3 B (1 at 1.70, 1 at 1.72 and 1 at 1.76 Å), 4 Cr (2 at 2.24 and 2 at 2.26 Å) and 2 Y at 2.59 Å"}, "lowest_mixture_of_other_formulas": [{"formula": "ScCrB4", "space_group": "Pbam", "share_of_atoms": 0.5, "formation_energy_eV_per_atom": -0.737, "structure_is_by_analogy": true}, {"formula": "YCrB4", "space_group": "Pbam", "share_of_atoms": 0.5, "formation_energy_eV_per_atom": -0.701, "structure_is_from": "the Materials Project"}], "energy_above_that_mixture_meV_per_atom": 10}, "structure": {"cell": {"a": 5.877, "b": 3.388, "c": 11.352, "beta": 90.31}, "sites": [["Y", "2m", 0.1254, 0, 0.1525], ["Sc", "2m", 0.3753, 0, 0.6496], ["Cr", "2m", 0.1283, 0, 0.4183], ["Cr", "2m", 0.3731, 0, 0.9157], ["B", "2n", 0.0263, 0.5, 0.6905], ["B", "2n", 0.1164, 0.5, 0.5477], ["B", "2n", 0.1375, 0.5, 0.9674], ["B", "2n", 0.2173, 0.5, 0.8123], ["B", "2n", 0.2886, 0.5, 0.3171], ["B", "2n", 0.3662, 0.5, 0.4688], ["B", "2n", 0.3878, 0.5, 0.0473], ["B", "2n", 0.4787, 0.5, 0.1949]], "relaxed_in": "r²SCAN", "before_relaxation": {"source": "a calculated one from the Open Quantum Materials Database", "space_group": "P2/m", "cell": {"a": 5.861, "b": 3.377, "c": 11.314, "beta": 90.33}, "sites": [["Y", "2m", 0.1253, 0, 0.1521], ["Sc", "2m", 0.3745, 0, 0.6486], ["Cr", "2m", 0.1238, 0, 0.4214], ["Cr", "2m", 0.3773, 0, 0.9189], ["B", "2n", 0.0267, 0.5, 0.691], ["B", "2n", 0.1167, 0.5, 0.5477], ["B", "2n", 0.137, 0.5, 0.9669], ["B", "2n", 0.2196, 0.5, 0.8126], ["B", "2n", 0.2858, 0.5, 0.3175], ["B", "2n", 0.3665, 0.5, 0.4683], ["B", "2n", 0.3876, 0.5, 0.0475], ["B", "2n", 0.4778, 0.5, 0.1955]]}}, "notes_on_the_results": {"notes": ["The states at the Fermi level are averaged over about 0.1 eV. Its bands overlap so little that this average may be what gives it most of them, so they and the Sommerfeld coefficient are only rough.", "The formation energy is relative to hcp Y (ferromagnetic in r²SCAN, unlike the real metal; the moments lower that metal by about 40 meV per Y atom), hcp Sc (ferromagnetic in r²SCAN, unlike the real metal; the moments lower that metal by about 40 meV per Sc atom), antiferromagnetic bcc Cr and α-rhombohedral B.", "It has no gap, as the valence and conduction bands overlap, by at least 0.13 eV."]}, "run_times": {"relaxation_and_ground_state": ["The learned potential PET-OMat, first guess at the structure, which DFT may not use (24 atoms): 10 s on 4 vCPUs (Intel Xeon).", "r²SCAN single point, 2 runs (24 atoms, 40 k-points, spin-polarised): 17 to 22 s each on 4 vCPUs (AMD EPYC).", "r²SCAN single point, 53 runs: from 8 s (24 atoms, 144 k-points, light settings) to 81 s (48 atoms, 72 k-points, spin-polarised, light settings) on 16 vCPUs, summing to 24 min.", "r²SCAN relaxation, 9 runs (spin-polarised): from 24 s (24 atoms, 180 k-points, 5 steps) to 73 s (24 atoms, 396 k-points, 5 steps) on 16 vCPUs (AMD EPYC), summing to 6.1 min.", "r²SCAN single point with band energies, 2 runs (24 atoms, 360 k-points, spin-polarised): 47 s (bands at 24 k-points) and 68 s (bands at 256 k-points) on 16 vCPUs (AMD EPYC).", "Together these used 8.6 vCPU-hours."]}}